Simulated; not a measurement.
{"formula": "MnPd6In5", "space_group": "Cmmm", "property": "relaxed structure and formation energy", "method": {"name": "r²SCAN", "program": "dft", "known_error": "On magnetic metals in our tests, it missed measured formation enthalpies by 0.08 eV per atom and volumes by 2% on average. Its competing phases and elements may have used any of our builds. Put on one zero, their energies agreed within 0.13 meV per atom in nine of ten, but about one magnetic run in fifty ended in another state."}, "notes": ["A learned potential took the relaxation's first steps, and DFT finished it. No distortion of lower symmetry was looked for, except any that an order of spins or orbitals brings, so the crystal may be unstable against one.", "The hull is built from a list of measured and predicted phases of these elements, in the same method. Most of those were relaxed by a learned potential and then loosely by DFT, which in a few left the potential's cell as it was.", "In our tests the cohesive energies of 22 transition metals missed by 0.4 eV per atom on average, and a compound carries its elements' errors in proportion.", "The states at the Fermi level are averaged over about 0.1 eV.", "A label such as Pd1 counts that element's sites, in the structure's order.", "The formation energy is relative to antiferromagnetic δ-Mn (lower in r²SCAN than its usual form), fcc Pd (ferromagnetic in r²SCAN, unlike the real metal; the moments lower that metal by about 10 meV per Pd atom) and tetragonal In.", "Our list of phases has no other structure of this formula, so none was compared.", "r²SCAN can give a metal moments that are too large, or that the real one lacks, and can choose the wrong order."], "values": {"formation_energy_eV_per_atom": -0.565, "energy_above_hull_meV_per_atom": 5, "cohesive_energy_eV_per_atom": 3.88, "band_gap_eV": 0.0, "states_at_fermi_level_per_eV_per_atom": 0.32, "unenhanced_sommerfeld_coefficient_mJ_per_K2_per_mol_of_atoms": 0.76, "density_g_per_cm3": 10.29, "volume_Å3_per_atom": 17.05, "magnetic_order": "ferromagnetic", "kind_of_order_is_decided_in_this_method": true, "net_moment_μB_per_formula_unit": 4.41, "dimensions_of_bonding": 3, "is_polar": false, "nearest_neighbours_Å": {"Pd–In": 2.76, "Mn–Pd": 2.78}, "neighbours": {"Mn": "8 Pd (4 at 2.78 and 4 at 2.81 Å) and 6 In (4 at 3.19 and 2 at 3.27 Å)", "Pd1": "6 In (2 at 2.76 and 4 at 2.81 Å), 2 Mn at 2.81 Å and 6 Pd (4 at 3.22, 1 at 3.26 and 1 at 3.27 Å)", "Pd2": "1 Mn at 2.78 Å, 7 In at 2.79 to 2.85 Å and 6 Pd at 3.21 to 3.32 Å", "In1": "8 Pd at 2.81 Å, 4 In at 3.24 Å and 2 Mn at 3.27 Å", "In2": "8 Pd (2 at 2.76, 4 at 2.79 and 2 at 2.85 Å), 2 Mn at 3.19 Å and 4 In (2 at 3.27 and 2 at 3.31 Å)", "In3": "8 Pd (2 at 2.81, 4 at 2.82 and 2 at 2.83 Å) and 6 In (2 at 3.22, 2 at 3.24 and 2 at 3.27 Å)"}, "lowest_mixture_of_other_formulas": [{"formula": "Pd13In9", "space_group": "P-3m1", "share_of_atoms": 0.349, "formation_energy_eV_per_atom": -0.588, "structure_is_by_analogy": true}, {"formula": "Pd2MnIn", "space_group": "Fm-3m", "share_of_atoms": 0.333, "formation_energy_eV_per_atom": -0.563, "structure_is_from": "the Materials Project"}, {"formula": "Pd2In3", "space_group": "P-3m1", "share_of_atoms": 0.318, "formation_energy_eV_per_atom": -0.556, "structure_is_from": "the Materials Project"}], "energy_above_that_mixture_meV_per_atom": 5}, "structure": {"cell": {"a": 4.571, "b": 13.703, "c": 6.533}, "sites": [["Mn", "2a", 0, 0, 0], ["Pd", "4l", 0, 0.5, 0.2497], ["Pd", "8n", 0, 0.1652, 0.2459], ["In", "2d", 0, 0, 0.5], ["In", "4i", 0, 0.3373, 0], ["In", "4j", 0, 0.3328, 0.5]], "relaxed_in": "r²SCAN", "before_relaxation": {"source": "a calculated one from the Alexandria database", "space_group": "Cmmm", "cell": {"a": 4.567, "b": 13.69, "c": 6.703}, "sites": [["Mn", "2a", 0, 0, 0], ["Pd", "4l", 0, 0.5, 0.2486], ["Pd", "8n", 0, 0.1647, 0.2451], ["In", "2d", 0, 0, 0.5], ["In", "4i", 0, 0.3379, 0], ["In", "4j", 0, 0.3328, 0.5]]}}, "notes_on_the_results": {"notes": ["The relaxed crystal is itself among the listed phases, one from Alexandria."]}, "run_times": {"relaxation_and_ground_state": ["The learned potential PET-OMat, first guess at the structure, which DFT may not use (12 atoms): 10 s on 4 vCPUs (AMD EPYC).", "r²SCAN single point (12 atoms, 48 k-points, spin-polarised): 13 s on 4 vCPUs (AMD EPYC).", "r²SCAN single point, 13 runs (spin-polarised): from 11 s (12 atoms, 300 k-points, light settings) to 99 s (48 atoms, 72 k-points, light settings) on 16 vCPUs (AMD EPYC), summing to 5.8 min.", "r²SCAN relaxation, 3 runs (spin-polarised): from 18 s (12 atoms, 192 k-points, 6 steps) to 73 s (24 atoms, 216 k-points, 4 steps) on 16 vCPUs (AMD EPYC), summing to 2.1 min.", "r²SCAN single point (24 atoms, 216 k-points, spin-polarised): 5.9 min on 16 vCPUs (AMD EPYC).", "r²SCAN relaxation (24 atoms, 216 k-points, spin-polarised, 5 steps): 19 min on 32 vCPUs (AMD EPYC).", "r²SCAN single point with band energies (12 atoms, 432 k-points, bands at 214 k-points, spin-polarised): 29 s on 16 vCPUs (AMD EPYC).", "Together these used 14 vCPU-hours."]}}